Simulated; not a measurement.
{"formula": "BaSr3Np2N6", "space_group": "C2/m", "property": "Mössbauer parameters", "of": {"nucleus": "237Np"}, "method": {"name": "r²SCAN", "program": "dft", "known_error": "In our tests its isomer shifts missed 6 measured ones by 6 mm/s on average, of a range of 92."}, "notes": ["The parameters are for atoms at rest. They are calculated with harder PAW data than usual. Velocities are for the γ ray of 59.54 keV. The coupling is eQVzz, for the ground level's tabulated quadrupole moment Q of +3886 mb (Stone, IAEA, INDC(NDS)-0833, 2021).", "The isomer shift is against NpAl₂, from the density at the nucleus by a straight line that is fitted to the measured shifts of 6 sites. So few sites, of which only one is in a metal, make the known error itself unsure. The one of Np(VI) was missed by 16 mm/s when it was left out of the fit. We haven't compared this nucleus's calculated couplings with measured ones.", "Spin–orbit coupling is left out, which can move the gradients at and beside Np. In our tests it moved some heavy elements' by next to nothing, and Bi's in Bi₂Se₃ by over half.", "The gradients are those of the magnetic state, whose order, uneven filling of the orbitals or slight distortion can give a site a gradient or an asymmetry that the structure's symmetry forbids.", "The remaining notes are on the crystal's structure and ground state.", "A partly filled 5f shell has several states in r²SCAN, and a calculation can end in one that is up to 0.1 eV per atom above the lowest, with another gap and another ranking of the magnetic orders.", "The ground state's moments on neptunium are the spins alone, without the orbital moments that spin–orbit coupling brings. The real moments on neptunium, and their order, may be quite different, or they may vanish.", "r²SCAN puts the filled 5f levels of neptunium too high and the empty ones too low, so the real gap may be much wider than r²SCAN's.", "The ground state's two gaps alone don't show whether spin–orbit coupling has inverted the bands.", "With spin–orbit coupling a gap in r²SCAN is usually too narrow, unless the bands are inverted, so it needn't be nearer the real one than the gap without.", "r²SCAN can choose the wrong magnetic order, or give one to a crystal that really has none."], "values": {"sites": {"Np": {"isomer_shift_mm_per_s": -25, "quadrupole_coupling_mm_per_s": null}}}, "structure": {"cell": {"a": 15.796, "b": 3.72, "c": 7.459, "beta": 102.51}, "sites": [["Ba", "2a", 0, 0, 0], ["Sr", "2c", 0, 0, 0.5], ["Sr", "4i", 0.3302, 0, 0.1585], ["Np", "4i", 0.3269, 0, 0.6645], ["N", "4i", 0.1735, 0, 0.1304], ["N", "4i", 0.1912, 0, 0.5912], ["N", "4i", 0.4581, 0, 0.7092]], "relaxed_in": "r²SCAN", "starting_structure": "a calculated one from the Alexandria database"}, "ground_state": {"method": "r²SCAN", "program": "dft", "energy_above_hull_meV_per_atom": 47, "magnetic_order": "antiferromagnetic"}, "notes_on_the_results": {"notes": ["At Np the calculation gives a quadrupole coupling eQVzz of −38.97 mm/s, from Vzz = −19.9 along b and η = 0.57, with Vzz in 10²¹ V/m².", "No quadrupole coupling is given as a value, since the f shell may be partly filled, and this calculation can't be relied on for which of its orbitals are filled.", "No hyperfine field is given, since at Np it usually comes mostly from the 5f electrons' orbital moment, which needs spin–orbit coupling."]}, "run_times": {"this_property": ["r²SCAN single point with electric field gradients (12 atoms, 200 k-points, spin-polarised, 800 eV cutoff): 5.3 min on 16 vCPUs (Intel Xeon)."]}}